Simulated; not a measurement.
{"formula": "Fe4OF7", "space_group": "Cmc2_1", "property": "electric field gradients and quadrupole couplings", "method": {"name": "r²SCAN+U (U = 2.5 eV on Fe)", "program": "dft", "known_error": "In our tests on 74 crystals, none a known magnet or with a U, 83 quadrupole couplings lay typically 10% from the measured ones, but small ones can be far off, and in four salts with nearly degenerate d orbitals Fe's Mössbauer splittings were mostly 1.6 to 3 times too large."}, "notes": ["The gradients are for atoms at rest. Vzz is the tensor's principal value of largest size. A coupling is the size of eQVzz/h, for the isotope's tabulated quadrupole moment Q (Stone, IAEA, INDC(NDS)-0833, 2021). A site's number counts its element's sites in the structure's order.", "The gradients are those of the magnetic state, whose order, uneven filling of the orbitals or slight distortion can give a site a gradient or an asymmetry that the structure's symmetry forbids. Where it makes a site's atoms differ, the largest is given. An NQR line leaves out the hyperfine field of that order, which would split it.", "The remaining notes are on the crystal's structure and ground state.", "In our tests on five chlorides and bromides, the gap in r²SCAN with a U was up to 1.5 eV too narrow. We have tested no fluoride, whose gap may be several eV too narrow.", "r²SCAN+U can choose the wrong magnetic order, or give one to a crystal that really has none."], "caution": "The crystal's structure or ground state is in some doubt; see the notes after the results.", "structure": {"cell": {"a": 6.366, "b": 13.744, "c": 6.589}, "sites": [["Fe", "4a", 0, 0.1251, 0], ["Fe", "4a", 0, 0.3736, 0.4618], ["Fe", "8b", 0.2383, 0.1246, 0.4605], ["O", "4a", 0, 0.1279, 0.2767], ["F", "4a", 0, 0.1259, 0.6917], ["F", "4a", 0, 0.3774, 0.1559], ["F", "4a", 0, 0.3779, 0.7622], ["F", "8b", 0.2357, 0.2209, 0.9696], ["F", "8b", 0.2386, 0.0305, 0.9707]], "relaxed_in": "r²SCAN+U (U = 2.5 eV on Fe)", "starting_structure": "a calculated one from the Alexandria database"}, "values": {"sites": {"Fe1": {"Vzz_1e21_V_per_m2": -10.6, "asymmetry": 0.28}, "Fe2": {"Vzz_1e21_V_per_m2": 16.3, "asymmetry": 0.33}, "Fe3": {"Vzz_1e21_V_per_m2": 15.4, "asymmetry": 0.04}, "O": {"Vzz_1e21_V_per_m2": -3.81, "asymmetry": 0.46, "Vzz_axis": "along b", "isotope": "17O", "quadrupole_coupling_size_MHz": 2.36, "highest_NQR_line_MHz": 0.68}, "F1": {"Vzz_1e21_V_per_m2": -7.76, "asymmetry": 0.78}, "F2": {"Vzz_1e21_V_per_m2": -6.92, "asymmetry": 0.33}, "F3": {"Vzz_1e21_V_per_m2": -7.4, "asymmetry": 0.52}, "F4": {"Vzz_1e21_V_per_m2": -7.58, "asymmetry": 0.42}, "F5": {"Vzz_1e21_V_per_m2": -7.49, "asymmetry": 0.41}}}, "ground_state": {"method": "r²SCAN+U", "program": "dft", "energy_above_hull_meV_per_atom": 29, "magnetic_order": "ferrimagnetic"}, "notes_on_the_results": {"notes": ["By Löwdin's projections, O's p orbital along the axis of Vzz holds 1.80 electrons, and the two across it 1.71 each on average. These counts move charge from anions to cations, so they compare only between sites with like neighbours, and to about 0.03 electron. In our tests an imbalance of under 0.2 electron followed the gradient poorly.", "The remaining notes are on the crystal's structure and ground state.", "The electrons with a U may settle in several states, and this is the lowest that a search found in this cell."]}, "run_times": {"this_property": ["r²SCAN+U single point with electric field gradients (24 atoms, 144 k-points, spin-polarised): 81 s on 16 vCPUs (AMD EPYC).", "r²SCAN+U single point (24 atoms, 144 k-points, spin-polarised): 1.7 min on 16 vCPUs (AMD EPYC).", "Together these used 49 vCPU-minutes."]}}